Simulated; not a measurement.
{"formula": "RhGa3", "space_group": "P4_2/mnm", "property": "relaxed structure and ground state", "method": {"name": "MS2", "program": "VASP 6.6.1", "in_general": "The crystal is relaxed with density functional theory in VASP, a plane-wave PAW code, using MS2, a meta-GGA functional, with spin. DFT starts from a learned potential's guess (PET-MAD or PET-OMat) where that lies near the starting structure, and from the starting structure too where the guess goes far. A few collinear magnetic orders are tried wherever a moment survives, and the relaxation keeps the starting symmetry unless such an order lowers it. All this is at 0 K, for perfectly ordered crystals, without zero-point energy, spin–orbit coupling, a Hubbard U or long-range dispersion forces. VASP gives the energies, forces and stresses, and our own optimiser moves the atoms and the cell, with the stress corrected for the finite cutoff. In our tests, runs on one structure settled in states up to 0.17 eV per atom apart, and volumes were up to 8% too small."}, "values": {"volume_Å3_per_atom": 17.11, "density_g_per_cm3": 7.57, "formation_energy_eV_per_atom": -0.442, "band_gap_eV": 0.0, "magnetic_order": "none"}, "structure": {"cell": {"a": 6.461, "c": 6.557}, "sites": [["Rh", "4f", 0.158, 0.158, 0], ["Ga", "4c", 0, 0.5, 0], ["Ga", "8j", 0.3529, 0.3529, 0.253]], "relaxed_in": "MS2", "starting_structure": "a calculated one from the Materials Project", "before_relaxation": {"space_group": "P4_2/mnm", "cell": {"a": 6.484, "c": 6.594}, "sites": [["Rh", "4f", 0.1601, 0.1601, 0], ["Ga", "4c", 0, 0.5, 0], ["Ga", "8j", 0.3571, 0.3571, 0.2493]]}}, "notes_on_the_results": {"notes": ["Relaxed RhGa₃: space group P4_2/mnm, 16 atoms in the primitive cell, 17.11 Å³ per atom, 7.57 g/cm³", "Neighbours: Rh has 8 Ga (4 at 2.43 and 4 at 2.55 Å) and 1 Rh at 2.89 Å. Ga1 has 2 Rh at 2.43 Å (180° apart) and 8 Ga (4 at 2.95 and 4 at 2.98 Å). Ga2 has 3 Rh (1 at 2.43 and 2 at 2.55 Å) and 5 Ga (1 at 2.69, 2 at 2.95 and 2 at 2.98 Å).", "Formation energy: −0.442 eV per atom, from fcc Rh (space group Fm-3m) and α-Ga (space group Cmce).", "Magnetism: no moments survive from a start with parallel spins.", "Band gap (MS2): none, so it is a metal. Its electrons could fill whole bands, but these overlap the next by at least 0.70 eV. The density of states at the Fermi level, averaged over about 0.1 eV, is 0.18 per eV per atom."]}, "run_times": {"this_calculation": ["VASP, MS2 single point (16 atoms, 3×3×3 k-mesh, spin-polarised, light settings): 6.7 min on 4 vCPUs (AMD EPYC).", "VASP, MS2 single point (16 atoms, 180 k-points): 6.7 min on 16 vCPUs (Intel Xeon).", "The learned potential PET-OMat, finite-difference Hessian to precondition DFT's relaxation (16 atoms): 10 s on 4 vCPUs (Intel Xeon).", "VASP, MS2 relaxation (16 atoms, 5×5×5 k-mesh, 5 steps): 16 min on 16 vCPUs (AMD EPYC).", "VASP, MS2 single point with band energies (16 atoms, 180 k-points, bands at 68 k-points): 9.8 min on 16 vCPUs (AMD EPYC).", "Together these used 9.1 vCPU-hours."]}}